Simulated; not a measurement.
{"step": "CH3C* + O* → CH2C* + OH*", "face": "Cu(111)", "about": "Part of a network of reactions for the thermal atomic layer deposition of Cu on itself. The slab was cut from the crystal at rev-vdW-DF2's lattice (a = 3.608 Å), and is 6.2 Å thick, with its lowest 50% of atoms held. In rev-vdW-DF2's tests of this slab with Cl, CO and an adatom, a finer k-mesh than the energies' moved an energy of adsorption by up to 0.02 eV (1.4%), a wider cell (where the site was the same) by 0.03 eV (2.2%), and more held layers by 0.04 eV (3.0%), where the percentages are of those energies' mean size.", "method": "Plane-wave PAW DFT in our DFT code. rev-vdW-DF2 made the structures and vibrations, from starts that learned potentials proposed, and r²SCAN+rVV10, optB88-vdW and RPBE are single points on those structures. optB88-vdW is close kin to rev-vdW-DF2, so their agreement shows little, and RPBE has no dispersion, so it binds large fragments too weakly. A star marks what is adsorbed. Each fragment is alone in its cell on a clean face, where a film that grows is crowded and rough. Energies are electronic, with no zero-point energy unless they say so. The slab is Cu64, with its lowest 32 atoms held, in a cell of 0.90 nm² by 22.5 Å, with a dipole correction. Its k-mesh is 2×2 shifted for structures and 4×4 shifted for energies, which are extrapolated from a Gaussian smearing of 0.2 eV. Each energy had a search for lower electronic states. rev-vdW-DF2's also tested for a magnet, and the other methods have spin only where it found one. Wavenumbers are with the slab held still, so by the reduced mass the stretch of a bond to one of its atoms is too low, by up to about half where that atom is much the lighter. Reactants and products are each at their lowest found, and apart, from runs that aren't among those timed here. Atoms count as bonded within 1.22 times the sum of their covalent radii plus 0.1 Å, and hollows of different stacking aren't told apart.", "search": "The learned potential PET-MAD began 18 scans and 40 guesses with the bonds half made, and refined the lowest, which it also tried at 24 other places. Another learned potential climbed from 32 copies of the lowest tops. DFT tried 4 of the lowest paths, and a lower one may exist. Moves between sites and conformers are taken to be faster than the step. One calculator jumped between all these structures, which is the likely cause of any warning on its trajectory's energy.", "known_errors": ["Against 15 barriers of small molecules on Ru, Rh, Ir and NiAl, derived from measurements (three are those of functionals that match molecular beams, one of them RPBE), the mean absolute error was 0.41 eV (46% of the mean size) in rev-vdW-DF2, 0.50 (55%) in r²SCAN+rVV10, 0.35 (39%) in optB88-vdW and 0.16 (18%) in RPBE. On average rev-vdW-DF2 put the 7 from the gas 0.56 eV (77%) too low, the 5 splittings on the surface 0.29 eV (31%) too low and the 3 recombinations 0.28 eV (22%) too high. In rev-vdW-DF2, 29 differences between them of over 0.2 eV (0.87 on average) were 58% off, and 86% had the right sign. So rev-vdW-DF2 missed our pass mark (0.2 eV and 25%, with differences under 50% off and 85% right in sign). RPBE met it. Trends between faces are barely tested. No measured case had a halogen, a precursor or a large ligand, or was on Mo or a silicide.", "A random 162 steps were searched again on PET-MAD alone, about three times as hard and from another seed. In rev-vdW-DF2 its top was over 0.1 eV lower (about 14% of a typical barrier) in 24, and that much higher in 11. Only 10 of the lower ones were converged saddles that lead to the products, and those were at most 0.5 eV lower.", "As a test of the program alone, VASP made r²SCAN+rVV10 single points on the same structures for 1099 steps of smaller fragments without spin. Its barriers differed from our DFT code's by a mean 0.004 eV (0.6% of their mean size), and by at most 0.03."], "outcome": "The top is a saddle that was converged on DFT's forces, with a negative curvature along its mode. DFT relaxations from its two sides gave the structures before and after it. Those could stop at 0.05 eV/Å, so either may be a shelf and no true minimum.", "top_above_the_reactants_eV": {"rev-vdW-DF2": 0.83, "r²SCAN+rVV10": 0.91, "optB88-vdW": 0.87, "RPBE": 0.93, "range": "0.10 eV, 11% of their mean size (0.08 eV without RPBE)"}, "reaction_energy_eV": {"rev-vdW-DF2": -0.28, "r²SCAN+rVV10": -0.36, "optB88-vdW": -0.27, "RPBE": -0.14, "range": "0.22 eV, 84% of their mean size (0.09 eV without RPBE)", "signs": "agree"}, "rates": {"about": "By transition-state theory, at kT/h over the highest in free energy of the top and the two sides, with no tunnelling, diffusion or count of equivalent paths. Where two fragments meet, a constant is per site, and is to be multiplied by both coverages. The adsorbate's atoms vibrate harmonically on a rigid slab, with imaginary modes and those under 50 cm⁻¹ raised to that, which understates the entropy of what is loosely bound.", "°C": [200, 300, 400], "forward": {"rev-vdW-DF2_zero_point_change_to_the_top_eV": -0.15, "rev-vdW-DF2_prefactor_over_the_top_at_300_°C_per_s": "1.9e+12", "log10_rate_constant_per_s": {"rev-vdW-DF2": [5.0, 6.3, 7.2], "r²SCAN+rVV10": [4.2, 5.6, 6.7], "optB88-vdW": [4.6, 6.0, 6.9], "RPBE": [3.9, 5.4, 6.5], "range": [1.1, 0.9, 0.7], "range_without_RPBE": [0.8, 0.7, 0.5]}}, "backward": {"rev-vdW-DF2_zero_point_change_to_the_top_eV": -0.11, "rev-vdW-DF2_prefactor_over_the_top_at_300_°C_per_s": "1.2e+12", "log10_rate_constant_per_s": {"rev-vdW-DF2": [1.5, 3.3, 4.6], "r²SCAN+rVV10": [-0.2, 2.0, 3.5], "optB88-vdW": [1.2, 3.1, 4.4], "RPBE": [1.8, 3.6, 4.8], "range": [2.0, 1.6, 1.3], "range_without_RPBE": [1.7, 1.3, 1.1]}}}, "in_rev-vdW-DF2": {"apart": {"CH3C*": "C to 3 Cu", "O*": "O to 3 Cu", "CH2C*": "C to 3 Cu", "OH*": "O to 3 Cu"}, "along_the_path": {"before": {"eV_against_the_top_on_the_structures_mesh": -0.77, "parting_C2–H3_Å": 1.1, "forming_H3–O6_Å": 3.78, "bonded": "C to 4 Cu; O to 3 Cu"}, "top": {"eV_against_the_top_on_the_structures_mesh": 0.0, "parting_C2–H3_Å": 1.31, "forming_H3–O6_Å": 1.37, "bonded": "C to 3 Cu; O to 3 Cu"}, "after": {"eV_against_the_top_on_the_structures_mesh": -0.94, "parting_C2–H3_Å": 2.48, "forming_H3–O6_Å": 0.98, "bonded": "C to 3 Cu; O to 2 Cu"}}, "at_the_top": {"bonds_to_the_slab_Å": {"C1–Cu(s)": [1.93, 1.93, 2.03], "O6–Cu(s)": [1.93, 1.93, 2.09]}, "own_bonds_Å": {"C1–C2": 1.42, "C2–H3": 1.31, "C2–H4": 1.1, "C2–H5": 1.1}, "bader_charge_e": -1.18, "bader_charges_e": {"C1": -0.48, "C2": -0.13, "H3": 0.35, "H4": 0.04, "H5": 0.04, "O6": -1.0}, "work_function_eV": {"clean": 5.02, "with_it": 4.82}, "d_band_centre_of_the_bonded_atoms_when_clean_eV": -2.44, "largest_move_of_a_slab_atom_Å": 0.14, "wavenumbers_cm-1": "1383i 152 169 296 309 349 365 370 478 593 922 946 1222 1245 1279 1386 2933 3000", "structure_Å": "C1 0.00 0.00 1.32; C2 0.58 -0.33 2.57; H3 1.65 -0.95 2.13; H4 0.98 0.49 3.17; H5 0.06 -1.10 3.17; O6 2.59 -1.49 1.30; Cu(s) 1.25 -0.72 -0.11; Cu(s) 0.02 1.51 0.12; Cu(s) -1.29 -0.78 0.12; Cu(s) 2.54 -3.02 0.12; Cu(s) 3.89 -0.69 0.12"}}, "run_times": ["a search for a fragment's poses with the learned potential PET-MAD (69 atoms): 148 s on 16 vCPUs (AMD EPYC).", "a search for a step's saddles with the learned potential PET-MAD (70 atoms): 319 s on 16 vCPUs (AMD EPYC).", "rev-vdW-DF2 search for a saddle and its ends in our DFT code, with the learned potential PET-MAD choosing the steps, 2 runs (70 atoms): 609 to 800 s each on 16 vCPUs (AMD EPYC, Intel Xeon).", "rev-vdW-DF2 relaxation of a slab in our DFT code (64 atoms): 33 s on 16 vCPUs (AMD EPYC).", "rev-vdW-DF2 single point on a slab in our DFT code, with a search for lower electronic states, 3 runs (64 to 70 atoms): 61 to 413 s each on 16 vCPUs (AMD EPYC, Intel Xeon).", "r²SCAN+rVV10 single point on a slab in our DFT code, with a search for lower electronic states, 2 runs (64 to 70 atoms): 156 to 354 s each on 16 vCPUs (AMD EPYC, Intel Xeon).", "optB88-vdW single point on a slab in our DFT code, with a search for lower electronic states, 2 runs (64 to 70 atoms): 51 to 58 s each on 16 vCPUs (AMD EPYC).", "RPBE single point on a slab in our DFT code, with a search for lower electronic states, 2 runs (64 to 70 atoms): 42 to 105 s each on 16 vCPUs (AMD EPYC, Intel Xeon).", "searches for saddles and their ends with a learned potential, and not DFT (70 atoms): 13 s on one shared H100.", "rev-vdW-DF2 force constants of an adsorbate by finite differences in our DFT code (70 atoms): 1,004 s on 16 vCPUs (Intel Xeon)."]}